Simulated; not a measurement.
{"formula": "CuAu14Si", "space_group": "Amm2", "property": "plasma frequency and Fermi velocity", "method": {"name": "r²SCAN", "program": "The DFT code and BoltzTraP2 26.3.1", "known_error": "In our tests on 28 metals, its plasma frequencies missed the measured ones by 13% in the median and were mostly too high, most of all in the magnets Fe and FeSn, at 1.7 and 2.6 times the measured."}, "notes": ["BoltzTraP2 interpolated the bands from 6400 irreducible k-points. The sums over the Fermi surface are at 300 K, without spin–orbit coupling. The plasma frequency is Drude's, unscreened. All electrons are taken to have one mean free path λ, which isn't calculated. Correlations that make electrons heavier are left out."], "structure": {"cell": {"a": 8.715, "b": 7.111, "c": 8.884}, "sites": [["Cu", "2a", 0, 0, 0], ["Au", "2b", 0.5, 0, 0.0155], ["Au", "2b", 0.5, 0, 0.5485], ["Au", "4c", 0.2379, 0, 0.2123], ["Au", "4c", 0.2703, 0, 0.7811], ["Au", "4d", 0, 0.2109, 0.738], ["Au", "4e", 0.5, 0.2191, 0.2842], ["Au", "8f", 0.2168, 0.2102, 0.4965], ["Si", "2a", 0, 0, 0.4037]], "relaxed_in": "r²SCAN", "starting_structure": "a calculated one from the Alexandria database"}, "values": {"plasma_frequency_eV": 5.06, "rms_fermi_velocity_1e5_m_per_s": 7.54, "resistivity_times_mean_free_path_1e-16_ohm_m2": 15.6, "lowest_plasma_frequency_eV": 4.83, "highest_plasma_frequency_eV": 5.43, "resistivity_times_mean_free_path_along_best_axis_1e-16_ohm_m2": 13.9, "resistivity_times_mean_free_path_along_worst_axis_1e-16_ohm_m2": 16.9}, "ground_state": {"method": "r²SCAN", "program": "dft", "energy_above_hull_meV_per_atom": 50, "magnetic_order": "none"}, "notes_on_the_results": {"notes": ["The plasma frequency is 5.43 eV along b, 4.88 along c and 4.83 along a, with a root mean square of 5.06. On their own k-mesh, these sums have 0.30 states per eV and atom at the Fermi level.", "The resistivity times λ is 13.9 × 10⁻¹⁶ Ω m² along b, 16.4 along c and 16.9 along a, with a harmonic mean of 15.6."]}, "run_times": {"this_property": ["r²SCAN single point with band energies, 25 runs (16 atoms, 192 k-points): from 37 s (bands at 63 k-points) to 3.8 min (bands at 582 k-points) on 16 vCPUs, summing to 62 min.", "BoltzTraP2, band interpolation and Boltzmann transport, 5 runs (16 atoms): from 5 s (7 bands, 63 irreducible k-points) to 31 s (7 bands, 2,352 irreducible k-points) on 4 vCPUs (AMD EPYC), summing to 55 s.", "BoltzTraP2, band interpolation and Boltzmann transport (16 atoms, 7 bands, 6,400 irreducible k-points): 2.0 min on 32 vCPUs (AMD EPYC).", "Together these used 18 vCPU-hours."]}}